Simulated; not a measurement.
{"material": "amorphous In₅₄Sn₂₄Zn₁₄Si₈ oxide", "nominal_atomic_percent": {"In": 20.85, "O": 61.39, "Si": 3.09, "Sn": 9.27, "Zn": 5.41}, "how_its_cells_were_made": "The learned potential PET-MAD-S 1.6 cooled 6 melts of about 98 atoms (starting temperature 3600 to 3900 K) at 80 to 86 K/ps, with its pressure corrected to DFT's, to 45% of their starting temperature, and then to 300 K in a few ps. VASP, in r²SCAN+rVV10 without spin, then relaxed each glass's atoms and volume at 0 K. Springs kept the hot anions from pairing. So fast a quench leaves more disorder than a real glass has, and the composition may really crystallise or unmix.", "cell": "Number 3 of 6. One cell's values scatter about the glass's.", "atoms_in_the_cell": {"In": 20, "O": 60, "Si": 3, "Sn": 9, "Zn": 6}, "structure": {"method": "A learned potential's quench, last relaxed in r²SCAN+rVV10 by our DFT code.", "cubic_cell_side_angstrom": 10.761, "positions_angstrom": {"In": [[6.48, 5.32, 3.41], [0.1, 3.02, 5.77], [4.27, 0.47, 10.25], [5.83, 3.04, 0.51], [8.55, 2.74, 2.95], [7.82, 5.63, 0.34], [2.56, 3.49, 10.21], [2.75, 1.0, 6.72], [9.91, 10.35, 0.91], [7.63, 3.39, 6.3], [4.41, 8.24, 1.53], [4.73, 6.58, 9.59], [7.73, 7.4, 6.49], [4.99, 1.82, 4.49], [7.86, 0.17, 5.35], [10.65, 6.15, 5.57], [3.13, 6.89, 4.38], [2.44, 6.31, 7.46], [3.46, 9.97, 4.16], [0.01, 10.65, 4.24]], "O": [[0.38, 8.63, 0.09], [3.51, 10.57, 8.25], [9.69, 10.27, 6.09], [3.45, 5.01, 8.85], [8.98, 4.55, 9.74], [6.08, 5.0, 10.01], [3.71, 5.56, 5.92], [6.81, 1.22, 3.75], [4.47, 2.47, 9.57], [3.65, 2.83, 6.12], [10.42, 6.35, 1.98], [9.55, 6.82, 7.48], [3.6, 7.9, 8.3], [6.79, 1.56, 6.57], [2.63, 1.69, 0.59], [5.8, 4.29, 6.85], [7.87, 9.4, 3.57], [10.42, 9.19, 2.7], [7.85, 4.04, 4.38], [1.14, 0.33, 2.25], [4.62, 6.28, 2.64], [7.56, 6.74, 2.14], [1.03, 4.8, 6.93], [0.77, 6.5, 9.18], [3.2, 9.56, 0.22], [6.31, 7.71, 8.13], [6.48, 6.68, 5.0], [7.9, 9.58, 0.69], [5.61, 0.96, 1.04], [0.73, 9.42, 8.22], [2.32, 5.51, 3.02], [3.25, 6.72, 0.57], [7.48, 2.22, 10.17], [6.02, 10.34, 8.93], [0.85, 1.64, 7.15], [0.54, 3.38, 9.43], [1.59, 2.82, 2.89], [8.67, 0.96, 1.89], [6.76, 9.32, 6.14], [4.51, 0.21, 5.77], [9.9, 3.37, 1.4], [4.06, 4.1, 1.15], [7.14, 4.05, 1.77], [1.69, 4.88, 0.78], [4.27, 8.41, 5.42], [8.59, 7.32, 10.06], [10.42, 0.78, 10.08], [3.55, 1.1, 3.09], [9.02, 1.84, 8.11], [2.73, 8.46, 2.91], [9.67, 1.71, 4.55], [8.83, 9.56, 8.66], [9.19, 7.33, 4.83], [5.78, 7.9, 0.03], [10.7, 4.49, 4.3], [9.38, 4.25, 6.78], [1.82, 10.69, 5.15], [5.06, 3.91, 4.32], [1.59, 7.29, 5.77], [5.33, 9.53, 2.88]], "Si": [[3.36, 5.46, 1.71], [4.5, 4.19, 5.83], [2.25, 1.56, 2.18]], "Sn": [[10.42, 4.91, 8.42], [9.08, 7.73, 2.9], [6.94, 10.66, 2.14], [10.19, 8.07, 9.02], [4.98, 9.29, 7.22], [10.25, 0.27, 7.93], [0.56, 4.48, 2.41], [9.49, 2.6, 10.22], [7.2, 8.81, 9.71]], "Zn": [[7.15, 1.2, 8.53], [1.65, 9.31, 1.54], [5.18, 3.93, 8.59], [0.99, 6.72, 0.46], [2.37, 9.21, 9.21], [6.14, 8.45, 4.34]]}}, "density": {"method": "The volume that VASP's r²SCAN+rVV10 gave after the learned potential's quench.", "known_error": "It was 4% from the measured density (root mean square) in 45 oxide glasses and dense films.", "g_per_cm3": 6.4}, "thermal_conductivity": {"method": "Calculated by the harmonic theory of Allen and Feldman, in r²SCAN+rVV10 without spin, by our plane-wave PAW DFT code. That relaxed the cell's atoms again at its volume, to 0.003 eV/Å, and found its force constants by perturbation theory, at 500 eV and Γ. They were interpolated to 4×4×4 wavevectors, with the long-ranged forces of the Born charges. A mode's diffusivity sums its couplings to the others by the heat flux, and we gave that sum's delta function a Gaussian's standard deviation of 1.1 meV, which is four spacings of the lower half of the modes. The modes have Bose–Einstein statistics, and the structure is frozen at every temperature. Anharmonicity, the long free paths of sound waves, any electrons' heat and a film's interfaces are left out.", "known_error": "It usually reads low, and it failed its check on films. For about 55 bulk oxide glasses at room temperature, it gave a median 0.8 of the measured value, and 0.65 to 1.1 for eight in ten. About a quarter of those were measured as diffusivities, which we multiplied by our own heat capacities. For 19 oxide and nitride films the median was 0.8 too, but that range was 0.5 to 1.6, and it predicted the changes between one laboratory's films no better than assuming none. In–Zn and In–Ga–Zn oxides read 0.45 to 0.75, and no oxide of Hf or Zr could be checked. Other temperatures are nearly unchecked, and the cold values can be much lower still, as Si₃N₄'s was at 100 K.", "at_300_k_w_per_m_k": 0.757, "along_x_y_and_z_at_300_k_w_per_m_k": [0.743, 0.805, 0.722], "by_temperature_w_per_m_k": {"100 K": 0.424, "150 K": 0.559, "200 K": 0.651, "250 K": 0.714, "300 K": 0.757, "400 K": 0.808, "500 K": 0.836, "600 K": 0.852}}, "dielectric_response": {"method": "Perturbation theory in r²SCAN+rVV10 by our DFT code, on a shifted 2×2×2 mesh, with the ions' part from the harmonic modes at Γ. One soft mode can dominate that part in a cell.", "known_error": "These weren't themselves checked against measurements. In 356 oxide cells both constants were a median 2% above those of a method in VASP, whose static constant erred by about 25% against measured oxides. That one was 1.6 to 1.8 times too high for five of nine films with much La or Zr, and only 0.4 to 0.6 of the four highest measured constants, those of Nb₂O₅, SrTa₂O₆, LaLuO₃ and a bismuth borate.", "electronic_dielectric_constant": 4.2, "static_dielectric_constant": 14.0, "mean_born_charges_e": {"In": 3.28, "O": -2.09, "Si": 3.4, "Sn": 4.06, "Zn": 2.16}}, "run_times": ["r²SCAN+rVV10 relaxation, perturbation theory with a field and Allen–Feldman sums in our DFT code (98 atoms): 597 s on 16 vCPUs (AMD EPYC)."]}